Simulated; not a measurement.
{"formula": "ScCoGe", "space_group": "Pnma", "property": "Bader charges", "method": {"name": "r²SCAN, with Bader's analysis of the density", "program": "our DFT code", "known_error": "In our tests on over 100 crystals, our DFT code's and VASP's mean charges of an element differed by 0.01 e in the median, and by about 0.3 e at most, in perchlorates, where our DFT code's match a calculation with all the electrons."}, "notes": ["A Bader charge is not an oxidation state: in a salt it's usually smaller, and in an alloy it also counts how the atoms share the space.", "Our own script averages the atoms' charges, and gives any maximum of the density on a bond between two like atoms of a non-metal or metalloid to those atoms.", "Electrons between the atoms, as in an electride, count as an atom's unless the density has a maximum there.", "The remaining notes are on the crystal's structure and ground state.", "r²SCAN can give a metal moments that are too large, or that the real one lacks, and can choose the wrong order."], "caution": "The crystal's structure or ground state is in some doubt; see the notes after the results.", "structure": {"cell": {"a": 6.534, "b": 4.069, "c": 6.952}, "sites": [["Sc", "4c", 0.0096, 0.25, 0.2036], ["Co", "4c", 0.3468, 0.25, 0.9401], ["Ge", "4c", 0.2134, 0.25, 0.608]], "relaxed_in": "r²SCAN", "starting_structure": "a calculated one from the Materials Project"}, "values": {"mean_charges_e": {"Sc": 1.55, "Co": -0.6, "Ge": -0.95}, "mean_basin_volumes_Å3": {"Sc": 10.9, "Co": 15.3, "Ge": 20.0}}, "ground_state": {"method": "r²SCAN", "program": "our DFT code", "energy_above_hull_meV_per_atom": 0, "magnetic_order": "antiferromagnetic"}, "notes_on_the_results": {"notes": ["The remaining notes are on the crystal's structure and ground state.", "Learned potentials relaxed some other structures of this formula and put them higher, and DFT didn't calculate them, so one may still be lower.", "In its magnetic order, a distortion strains the crystal by up to 0.4% and shifts atoms by up to 0.01 Å, which is averaged out in the structure that is given."]}, "run_times": {"this_property": ["Our DFT code, r²SCAN single point with Bader charges (24 atoms, 240 k-points, spin-polarised): 3.6 min on 16 vCPUs (AMD EPYC)."]}}